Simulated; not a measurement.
{"step": "Mo(Cp)* → Mo(cyclo[CCHCHCHCH])* + H*", "abbreviations": {"Cp": "cyclopentadienyl, C5H5"}, "face": "hexagonal MoSi₂(10-11)", "about": "Part of a network of reactions for the thermal atomic layer deposition of MoSi2 on itself. The slab was cut from the crystal at rev-vdW-DF2's lattice (a = 4.612, c = 6.600 Å), and is 6.8 Å thick, with its lowest 45% of atoms held and Si outermost. In rev-vdW-DF2 it had the lowest surface energy, by only 0.7%, of 24 endings of 6 low-index faces that aren't polar, each in its smallest cell, at chemical potentials midway between those of the film's equilibria with its two neighbouring solids. In rev-vdW-DF2's tests of this slab with Cl, CO and an adatom, a finer k-mesh than the energies' moved an energy of adsorption by up to 0.02 eV (1.5%), a wider cell (where the site was the same) by 0.02 eV (1.3%), and more held layers by 0.03 eV (2.0%), where the percentages are of those energies' mean size. The solid MoSi2 of a cycle's reactions is the usual form, against which this one's static energy is +0.028 eV an atom in rev-vdW-DF2. The film is taken to be this form of the crystal, though it may grow in another, or be amorphous.", "method": "Plane-wave PAW DFT in our DFT code. rev-vdW-DF2 made the structures and vibrations, from starts that learned potentials proposed, and r²SCAN+rVV10, optB88-vdW and RPBE are single points on those structures. optB88-vdW is close kin to rev-vdW-DF2, so their agreement shows little, and RPBE has no dispersion, so it binds large fragments too weakly. A star marks what is adsorbed. Each fragment is alone in its cell on a clean face, where a film that grows is crowded and rough. Energies are electronic, with no zero-point energy unless they say so. The slab is Mo18Si42, with its lowest 27 atoms held, in a cell of 1.07 nm² by 25 Å, with a dipole correction. Its k-mesh is 2×2 shifted for structures and 3×3 for energies, which are extrapolated from a Gaussian smearing of 0.2 eV. Each energy had a search for lower electronic states. rev-vdW-DF2's also tested for a magnet, and the other methods have spin only where it found one. Wavenumbers are with the slab held still, so by the reduced mass the stretch of a bond to one of its atoms is too low, by up to about half where that atom is much the lighter. Reactants and products are each at their lowest found, and apart, from runs that aren't among those timed here. Atoms count as bonded within 1.22 times the sum of their covalent radii plus 0.1 Å, and hollows of different stacking aren't told apart.", "search": "The learned potential PET-MAD began 18 scans and 40 guesses with the bonds half made, and refined the lowest, which it also tried at 24 other places. Another learned potential climbed from 32 copies of the lowest tops. DFT tried 1 of the lowest paths, and a lower one may exist. Moves between sites and conformers are taken to be faster than the step. One calculator jumped between all these structures, which is the likely cause of any warning on its trajectory's energy.", "known_errors": ["Against 15 barriers of small molecules on Ru, Rh, Ir and NiAl, derived from measurements (three are those of functionals that match molecular beams, one of them RPBE), the mean absolute error was 0.41 eV (46% of the mean size) in rev-vdW-DF2, 0.50 (55%) in r²SCAN+rVV10, 0.35 (39%) in optB88-vdW and 0.16 (18%) in RPBE. On average rev-vdW-DF2 put the 7 from the gas 0.56 eV (77%) too low, the 5 splittings on the surface 0.29 eV (31%) too low and the 3 recombinations 0.28 eV (22%) too high. In rev-vdW-DF2, 29 differences between them of over 0.2 eV (0.87 on average) were 58% off, and 86% had the right sign. So rev-vdW-DF2 missed our pass mark (0.2 eV and 25%, with differences under 50% off and 85% right in sign). RPBE met it. Trends between faces are barely tested. No measured case had a halogen, a precursor or a large ligand, or was on Mo or a silicide.", "In all 26 whole reactions that were checked against tabulated enthalpies (of metal halides, carbonyls and RuO₄), all four methods put the way from the gaseous precursor to the film too far uphill, by a mean 1.6 to 1.9 eV a molecule (47% to 57% of the mean size). Their spread doesn't show this error, and how it's shared among the steps is unknown.", "A random 162 steps were searched again on PET-MAD alone, about three times as hard and from another seed. In rev-vdW-DF2 its top was over 0.1 eV lower (about 14% of a typical barrier) in 24, and that much higher in 11. Only 10 of the lower ones were converged saddles that lead to the products, and those were at most 0.5 eV lower.", "As a test of the program alone, VASP made r²SCAN+rVV10 single points on the same structures for 1099 steps of smaller fragments without spin. Its barriers differed from our DFT code's by a mean 0.004 eV (0.6% of their mean size), and by at most 0.03."], "outcome": "The top is a saddle that was converged on DFT's forces, with a negative curvature along its mode. DFT relaxations from its two sides gave the structures before and after it. Those could stop at 0.05 eV/Å, so either may be a shelf and no true minimum.", "top_above_the_reactants_eV": {"rev-vdW-DF2": 1.66, "r²SCAN+rVV10": 1.62, "optB88-vdW": 1.81, "RPBE": 1.81, "range": "0.19 eV, 11% of their mean size (0.19 eV without RPBE)"}, "reaction_energy_eV": {"rev-vdW-DF2": 0.0, "r²SCAN+rVV10": -0.16, "optB88-vdW": 0.08, "RPBE": 0.18, "range": "0.34 eV, 324% of their mean size (0.24 eV without RPBE)", "signs": "differ"}, "rates": {"about": "By transition-state theory, at kT/h over the highest in free energy of the top and the two sides, with no tunnelling, diffusion or count of equivalent paths. Where two fragments meet, a constant is per site, and is to be multiplied by both coverages. The adsorbate's atoms vibrate harmonically on a rigid slab, with imaginary modes and those under 50 cm⁻¹ raised to that, which understates the entropy of what is loosely bound.", "°C": [200, 300, 400], "forward": {"rev-vdW-DF2_zero_point_change_to_the_top_eV": -0.19, "rev-vdW-DF2_prefactor_over_the_top_at_300_°C_per_s": "9.1e+11", "log10_rate_constant_per_s": {"rev-vdW-DF2": [-3.7, -0.9, 1.0], "r²SCAN+rVV10": [-3.3, -0.6, 1.3], "optB88-vdW": [-5.4, -2.3, -0.1], "RPBE": [-5.3, -2.3, -0.1], "range": [2.1, 1.7, 1.4], "range_without_RPBE": [2.1, 1.7, 1.4]}}, "backward": {"rev-vdW-DF2_zero_point_change_to_the_top_eV": -0.09, "rev-vdW-DF2_prefactor_over_the_top_at_300_°C_per_s": "1.2e+13", "log10_rate_constant_per_s": {"rev-vdW-DF2": [-3.7, -0.7, 1.4], "r²SCAN+rVV10": [-5.0, -1.8, 0.5], "optB88-vdW": [-4.5, -1.4, 0.8], "RPBE": [-3.5, -0.6, 1.5], "range": [1.5, 1.2, 1.0], "range_without_RPBE": [1.3, 1.1, 0.9]}}}, "in_rev-vdW-DF2": {"apart": {"Mo(Cp)*": "Mo to 1 Mo and 4 Si", "Mo(cyclo[CCHCHCHCH])*": "Mo to 1 Mo and 4 Si; C to 1 Si", "H*": "H to 1 Mo and 1 Si"}, "along_the_path": {"before": {"eV_against_the_top_on_the_structures_mesh": -1.65, "parting_C10–H11_Å": 1.09, "bonded": "Mo to 1 Mo and 4 Si"}, "top": {"eV_against_the_top_on_the_structures_mesh": 0.0, "parting_C10–H11_Å": 1.45, "bonded": "Mo to 1 Mo and 4 Si; C to 1 Si; H to 1 Si"}, "after": {"eV_against_the_top_on_the_structures_mesh": -1.22, "parting_C10–H11_Å": 2.77, "bonded": "Mo to 1 Mo and 4 Si; C to 1 Si; H to 1 Si"}}, "at_the_top": {"bonds_to_the_slab_Å": {"Mo1–Si(s)": [2.48, 2.5, 2.53, 2.57], "Mo1–Mo(s)": [2.88], "C10–Si(s)": [2.04], "H11–Si(s)": [1.81]}, "own_bonds_Å": {"Mo1–C2": 2.23, "Mo1–C4": 2.33, "C2–C4": 1.42, "Mo1–C6": 2.38, "C4–C6": 1.43, "Mo1–C8": 2.35, "C6–C8": 1.42, "Mo1–C10": 2.23, "C2–C10": 1.47, "C8–C10": 1.47}, "bader_charge_e": -0.27, "bader_charges_e": {"Mo1": 0.57, "C2": -0.13, "C4": -0.12, "C6": -0.12, "C8": -0.11, "C10": -0.62}, "work_function_eV": {"clean": 5.07, "with_it": 4.1}, "d_band_centre_of_the_bonded_atoms_when_clean_eV": -0.28, "largest_move_of_a_slab_atom_Å": 0.32, "wavenumbers_cm-1": "1458i 89 109 176 182 209 231 318 367 414 563 622 771 783 796 816 840 872 895 944 994 1031 1045 1080 1148 1251 1328 1376 1387 3120 3128 3134 3151", "structure_Å": "Mo1 0.00 0.00 0.92; C2 1.00 -1.55 2.18; H3 1.95 -2.01 1.92; C4 0.79 -0.46 3.06; H5 1.56 0.11 3.56; C6 -0.62 -0.26 3.20; H7 -1.10 0.52 3.79; C8 -1.30 -1.24 2.43; H9 -2.38 -1.34 2.33; C10 -0.31 -2.06 1.74; H11 0.16 -3.34 1.25; Mo(s) 0.15 1.29 -1.65; Si(s) 1.18 -1.06 -1.02; Si(s) -2.07 0.15 -0.44; Si(s) -0.94 -2.07 -0.20; Si(s) 2.14 1.13 0.06; Si(s) 1.08 -4.20 -0.05"}}, "run_times": ["a search for a fragment's poses with the learned potential PET-MAD (71 atoms): 543 s on 16 vCPUs (AMD EPYC).", "a search for a step's saddles with the learned potential PET-MAD (71 atoms): 781 s on 16 vCPUs (AMD EPYC).", "rev-vdW-DF2 search for a saddle and its ends in our DFT code, with the learned potential PET-MAD choosing the steps (71 atoms): 364 s on 16 vCPUs (AMD EPYC).", "rev-vdW-DF2 relaxation of a slab in our DFT code (60 atoms): 35 s on 16 vCPUs (Intel Xeon).", "rev-vdW-DF2 single point on a slab in our DFT code, with a search for lower electronic states, 3 runs (60 to 71 atoms): 21 to 176 s each on 16 vCPUs (AMD EPYC, Intel Xeon).", "r²SCAN+rVV10 single point on a slab in our DFT code, with a search for lower electronic states, 2 runs (60 to 71 atoms): 94 to 227 s each on 16 vCPUs (Intel Xeon).", "optB88-vdW single point on a slab in our DFT code, with a search for lower electronic states, 2 runs (60 to 71 atoms): 28 to 38 s each on 16 vCPUs (AMD EPYC, Intel Xeon).", "RPBE single point on a slab in our DFT code, with a search for lower electronic states, 2 runs (60 to 71 atoms): 33 to 50 s each on 16 vCPUs (AMD EPYC, Intel Xeon).", "searches for saddles and their ends with a learned potential, and not DFT (71 atoms): 23 s on one shared H100.", "rev-vdW-DF2 force constants of an adsorbate by finite differences in our DFT code, 2 runs (71 atoms): 342 to 459 s each on 16 vCPUs (AMD EPYC)."]}